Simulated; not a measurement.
{"material": "Pd₃Pb on Si(110)", "family": "metallic compounds on silicon and germanium", "design": {"semiconductor": "Si", "face": "(110)", "contact": "Pd3Pb"}, "name": "Pd₃Pb on Si(110)", "semiconductor": "Si", "semiconductor_face": "(110)", "contact": "Pd3Pb", "contact_structure": "relaxed from COD 1538795", "contact_space_group": "Pm-3m", "spin": "none, so any magnetic order is left out", "terminating_element": null, "segregated_element": null, "method": "Periodic cells of alternating semiconductor and contact, each with two interfaces and its own orientation of the contact, which takes the strain. The learned potential PET-MAD chose each cell's endings and arrangement. Our DFT code then relaxed all but the semiconductor's middle in r²SCAN (PAW, 480 eV). A barrier joins r²SCAN's Fermi level to the bulk's HSE06 band edges through the electrostatic potential in that middle, with spin–orbit coupling in the valence edge. It and the interface energy are means of the cell's two interfaces. The interface energy is against the bulk semiconductor and the strained contact, whose strain energy is the learned potential's, at the chemical potentials given, which are in the middle of any range that is left free, and against the pure element for any added atoms. That with no reservoir has each cell at the potentials that favour it least, of those that the two crystals allow. A relaxation has settled once its forces are under 0.12 eV/Å and the next step promises under 0.03 eV, or once they are under 0.35 eV/Å and two steps have gained under 0.03 eV.", "check_against_measurements": {"summary": "This method failed its comparison with measurements on such contacts. Against published barriers of 12 compound contacts on Si and Ge, half of them sputtered nitrides and most with one reading, it was 0.30 eV off (root mean square). The difference between two contacts was 0.36 eV off, which is worse than the 0.26 eV of predicting none, and had the right sign in only 7 of 18 pairs that differ by 0.2 eV or more. Three of the nitrides, including the worst miss, had an amorphous layer at the interface, which the calculation lacks, but it fails without them too. SiGe and interface energies are unchecked. So these values are this method's, and aren't known to be a real contact's.", "properties": {}}, "notes": ["every interface is clean and at 0 K; the search lets the outer 3 to 4 Å of each crystal mix, which for a reactive metal can take up most or all of the contact, as that may be only 11 Å thick", "the search is short and can miss the lowest arrangement, and the barriers have no image lowering or band bending", "the k-mesh is shifted to leave out the zone's centre, so states at a band's very edge aren't sampled; a negative barrier means that the Fermi level lies in the band, and its size is rough", "VASP supplied the band edges' small steps from the k-mesh to the true extrema, and the spin–orbit shift"], "caution": "Some of these results are doubtful; see the notes after them.", "electron_barrier_eV": 0.61, "hole_barrier_eV": 0.51, "hse06_band_gap_eV": 1.12, "interface_energy_J_per_m2": -0.68, "interface_energy_with_no_reservoir_J_per_m2": -0.33, "values_are": "means over the cells", "cells_without_a_result": 0, "barrier_standard_error_eV": 0.07, "barrier_standard_error_is": "from the 0.14 eV by which such a contact's cells usually scatter", "chemical_potentials_against_the_elements_eV": {"Si": 0.0, "Pd": -0.22, "Pb": -0.65}, "cells": [{"contact_face": "(110)", "contact_strains_percent": [-5.5, -5.5], "area_angstrom2": 41.8, "formula": "Pb7Pd30Si54", "electron_barrier_eV": 0.64, "hole_barrier_eV": 0.48, "interface_energy_J_per_m2": -1.1, "k_mesh": [4, 4, 1], "largest_force_eV_per_angstrom": 0.068, "relaxation_settled": true, "thickest_mixed_layer_angstrom": 5.7, "contact_atoms": 37, "contact_atoms_over_3.6_angstrom_from_the_semiconductors": 11, "structure_from_the_learned_potential": {"lattice_angstrom": [[3.846, 5.44, 0.0], [-3.846, 5.44, 0.0], [0.956, 0.507, 39.974]], "species": ["Pd", "Pd", "Pd", "Pd", "Si", "Pb", "Pd", "Pb", "Pd", "Si", "Pd", "Pd", "Si", "Pd", "Pd", "Si", "Pd", "Si", "Si", "Pd", "Si", "Si", "Si", "Si", "Si", "Si", "Si", "Si", "Si", "Si", "Si", "Si", "Si", "Si", "Si", "Si", "Si", "Si", "Si", "Si", "Si", "Si", "Si", "Si", "Si", "Si", "Si", "Si", "Si", "Si", "Si", "Si", "Si", "Si", "Si", "Si", "Si", "Si", "Si", "Si", "Si", "Si", "Si", "Si", "Pd", "Si", "Si", "Pd", "Pd", "Pd", "Pd", "Pd", "Pd", "Si", "Si", "Pb", "Pd", "Pd", "Pd", "Pb", "Pb", "Pd", "Pd", "Pd", "Pd", "Pd", "Pd", "Pb", "Pb", "Pd", "Pd"], "cartesian_positions_angstrom": [[0.269, 3.644, -17.982], [-3.414, 6.416, -18.007], [0.41, 6.401, -17.735], [0.515, 9.162, -17.486], [-1.456, 2.184, -17.195], [-1.744, 7.854, -16.122], [2.76, 5.494, -15.86], [-0.365, 4.855, -15.532], [1.114, 7.646, -15.198], [0.294, 9.714, -14.374], [-2.757, 6.472, -13.756], [1.672, 4.019, -13.623], [2.484, 6.445, -13.534], [-1.421, 3.614, -13.228], [0.016, 6.249, -12.958], [-1.525, 7.801, -11.881], [-0.12, 9.843, -11.844], [0.248, 4.264, -11.64], [1.157, 7.872, -11.548], [-0.176, 1.849, -11.378], [-1.902, 6.803, -9.694], [0.037, 10.81, -9.695], [0.04, 5.398, -9.588], [1.926, 6.805, -9.552], [-1.904, 8.153, -7.738], [-0.005, 9.544, -7.699], [-1.933, 2.749, -7.668], [0.013, 4.055, -7.673], [-1.914, 6.805, -5.791], [1.923, 6.806, -5.764], [-3.847, 5.452, -5.769], [0.008, 5.438, -5.767], [0.0, 9.519, -3.846], [0.0, 4.08, -3.846], [1.923, 2.72, -3.846], [-1.923, 2.72, -3.846], [-1.923, 6.8, -1.923], [1.923, 6.8, -1.923], [-3.846, 5.44, -1.923], [0.0, 5.44, -1.923], [0.0, 9.519, 0.0], [0.0, 4.08, 0.0], [-1.923, 8.159, 0.0], [-1.923, 2.72, 0.0], [-1.923, 6.8, 1.923], [1.923, 6.8, 1.923], [-3.846, 5.44, 1.923], [0.0, 5.44, 1.923], [0.0, 9.519, 3.846], [0.0, 4.08, 3.846], [-1.923, 8.159, 3.846], [-1.923, 2.72, 3.846], [-1.916, 6.806, 5.762], [1.911, 6.787, 5.779], [-3.84, 5.452, 5.763], [-0.014, 5.421, 5.788], [1.932, 2.77, 7.648], [-0.035, 4.043, 7.716], [0.024, 9.522, 7.673], [1.896, 8.104, 7.735], [-1.911, 6.862, 9.548], [-3.834, 5.438, 9.608], [-0.121, 5.297, 9.721], [1.878, 6.696, 9.67], [0.084, 1.905, 11.382], [-1.364, 3.947, 11.39], [-1.334, 8.141, 11.509], [0.135, 9.965, 11.74], [1.1, 7.41, 11.799], [0.889, 4.474, 12.19], [-1.493, 5.954, 12.829], [3.07, 6.083, 13.88], [-0.607, 8.297, 13.965], [0.671, 6.229, 13.882], [0.802, 2.452, 13.647], [-2.31, 4.343, 15.013], [1.064, 4.307, 15.204], [1.306, 7.082, 15.921], [-2.504, 6.95, 15.731], [-0.475, 2.82, 17.365], [-0.702, 8.288, 17.304], [-0.595, 5.492, 17.247], [-0.625, 0.053, 17.073], [1.381, 4.184, 18.98], [-2.582, 4.185, 18.762], [-2.527, 6.882, 18.924], [1.337, 6.88, 18.809], [-0.534, 0.067, 20.538], [-0.595, 5.558, 20.403], [-0.758, 2.836, 20.412], [-0.436, 8.271, 20.554]]}, "structure_relaxed_in_r2scan": {"lattice_angstrom": [[3.846, 5.44, 0.0], [-3.846, 5.44, 0.0], [0.976, 0.507, 39.911]], "species": ["Pd", "Pd", "Pd", "Pd", "Si", "Pb", "Pd", "Pb", "Pd", "Si", "Pd", "Pd", "Si", "Pd", "Pd", "Si", "Pd", "Si", "Si", "Pd", "Si", "Si", "Si", "Si", "Si", "Si", "Si", "Si", "Si", "Si", "Si", "Si", "Si", "Si", "Si", "Si", "Si", "Si", "Si", "Si", "Si", "Si", "Si", "Si", "Si", "Si", "Si", "Si", "Si", "Si", "Si", "Si", "Si", "Si", "Si", "Si", "Si", "Si", "Si", "Si", "Si", "Si", "Si", "Si", "Pd", "Si", "Si", "Pd", "Pd", "Pd", "Pd", "Pd", "Pd", "Si", "Si", "Pb", "Pd", "Pd", "Pd", "Pb", "Pb", "Pd", "Pd", "Pd", "Pd", "Pd", "Pd", "Pb", "Pb", "Pd", "Pd"], "cartesian_positions_angstrom": [[0.238, 3.645, -17.94], [-3.381, 6.425, -17.913], [0.348, 6.41, -17.715], [0.507, 9.139, -17.483], [-1.48, 2.143, -17.162], [-1.745, 7.927, -16.076], [2.761, 5.471, -15.81], [-0.398, 4.888, -15.506], [1.132, 7.606, -15.162], [0.318, 9.697, -14.351], [-2.639, 6.441, -13.806], [1.667, 3.994, -13.577], [2.547, 6.373, -13.489], [-1.396, 3.598, -13.238], [0.083, 6.233, -12.906], [-1.463, 7.811, -11.878], [-0.084, 9.855, -11.843], [0.215, 4.218, -11.606], [1.197, 7.898, -11.539], [-0.093, 1.794, -11.432], [-1.94, 6.81, -9.677], [-0.009, 10.827, -9.682], [-0.005, 5.405, -9.583], [1.898, 6.798, -9.548], [-1.918, 8.164, -7.731], [-0.014, 9.546, -7.702], [-1.948, 2.747, -7.661], [-0.007, 4.059, -7.665], [-1.921, 6.811, -5.79], [1.91, 6.804, -5.764], [-3.852, 5.455, -5.776], [-0.005, 5.436, -5.765], [0.0, 9.519, -3.846], [0.0, 4.08, -3.846], [1.923, 2.72, -3.846], [-1.923, 2.72, -3.846], [-1.923, 6.8, -1.923], [1.923, 6.8, -1.923], [-3.846, 5.44, -1.923], [0.0, 5.44, -1.923], [0.0, 9.519, 0.0], [0.0, 4.08, 0.0], [-1.923, 8.159, 0.0], [-1.923, 2.72, 0.0], [-1.923, 6.8, 1.923], [1.923, 6.8, 1.923], [-3.846, 5.44, 1.923], [0.0, 5.44, 1.923], [0.0, 9.519, 3.846], [0.0, 4.08, 3.846], [-1.923, 8.159, 3.846], [-1.923, 2.72, 3.846], [-1.916, 6.807, 5.756], [1.906, 6.792, 5.782], [-3.843, 5.46, 5.768], [-0.013, 5.422, 5.786], [1.937, 2.766, 7.638], [-0.027, 4.04, 7.703], [0.02, 9.533, 7.672], [1.892, 8.128, 7.719], [-1.9, 6.855, 9.538], [-3.854, 5.478, 9.584], [-0.106, 5.3, 9.71], [1.866, 6.7, 9.622], [0.069, 1.89, 11.374], [-1.377, 3.919, 11.472], [-1.369, 8.136, 11.515], [0.132, 9.945, 11.712], [1.085, 7.379, 11.788], [0.854, 4.501, 12.124], [-1.481, 5.961, 12.83], [3.117, 6.094, 13.842], [-0.564, 8.266, 13.992], [0.72, 6.228, 13.865], [0.841, 2.473, 13.609], [-2.331, 4.352, 15.028], [1.117, 4.308, 15.134], [1.336, 7.045, 15.934], [-2.529, 6.96, 15.718], [-0.467, 2.823, 17.344], [-0.707, 8.28, 17.276], [-0.606, 5.486, 17.205], [-0.623, 0.041, 17.106], [1.384, 4.206, 18.977], [-2.569, 4.196, 18.749], [-2.528, 6.9, 18.913], [1.313, 6.908, 18.799], [-0.516, 0.068, 20.553], [-0.613, 5.553, 20.372], [-0.739, 2.82, 20.387], [-0.449, 8.277, 20.51]]}}, {"contact_face": "(110)", "contact_strains_percent": [-5.5, -5.5], "area_angstrom2": 62.8, "formula": "Pb9Pd42Si84", "electron_barrier_eV": 0.67, "hole_barrier_eV": 0.45, "interface_energy_J_per_m2": -0.86, "rough_electron_barriers_at_the_semiconductors_upper_and_lower_faces_from_the_field_in_its_middle_eV": [0.75, 0.58], "k_mesh": [4, 4, 1], "largest_force_eV_per_angstrom": 0.104, "relaxation_settled": true, "thickest_mixed_layer_angstrom": 4.7, "contact_atoms": 51, "contact_atoms_over_3.6_angstrom_from_the_semiconductors": 20, "structure_from_the_learned_potential": {"lattice_angstrom": [[3.846, 5.44, 0.0], [-7.693, 5.44, 0.0], [-1.751, 2.513, 39.346]], "species": ["Pb", "Pb", "Pb", "Pd", "Pd", "Si", "Pd", "Pd", "Pd", "Pd", "Si", "Si", "Pd", "Si", "Pd", "Si", "Si", "Pd", "Pd", "Pd", "Pd", "Pd", "Pd", "Si", "Si", "Si", "Si", "Si", "Si", "Si", "Si", "Si", "Si", "Si", "Si", "Si", "Si", "Si", "Si", "Si", "Si", "Si", "Si", "Si", "Si", "Si", "Si", "Si", "Si", "Si", "Si", "Si", "Si", "Si", "Si", "Si", "Si", "Si", "Si", "Si", "Si", "Si", "Si", "Si", "Si", "Si", "Si", "Si", "Si", "Si", "Si", "Si", "Si", "Si", "Si", "Si", "Si", "Si", "Si", "Si", "Si", "Si", "Si", "Si", "Si", "Si", "Si", "Si", "Si", "Si", "Si", "Si", "Si", "Si", "Si", "Si", "Pd", "Si", "Pd", "Si", "Pd", "Si", "Pd", "Pd", "Pd", "Si", "Si", "Pd", "Pd", "Pd", "Pd", "Pd", "Pb", "Pd", "Pb", "Pb", "Pd", "Pd", "Pd", "Pd", "Pd", "Pd", "Pd", "Pb", "Pb", "Pb", "Pd", "Pd", "Pd", "Pd", "Pd", "Pd", "Pd", "Pd", "Pd"], "cartesian_positions_angstrom": [[-0.288, 7.326, -17.686], [1.014, 3.658, -17.528], [-5.321, 5.524, -17.218], [-1.573, 2.933, -17.325], [-4.078, 9.988, -17.166], [-3.147, 7.802, -17.06], [-2.415, 5.487, -16.518], [1.673, 6.074, -15.942], [0.604, 0.928, -15.064], [-3.586, 2.946, -15.091], [-1.188, 2.57, -14.96], [-0.546, 5.927, -14.937], [-2.805, 7.548, -14.704], [-4.219, 9.614, -14.739], [0.914, 3.782, -14.749], [-3.793, 5.231, -14.52], [-5.268, 7.31, -13.879], [-5.817, 4.497, -13.303], [-1.734, 4.348, -13.326], [2.178, 5.744, -13.156], [-0.465, 6.943, -12.753], [0.166, 2.413, -12.534], [-3.649, 6.231, -12.314], [0.337, 4.708, -11.928], [-2.094, 2.263, -11.731], [-3.868, 3.879, -11.682], [-4.025, 9.976, -11.681], [-2.309, 8.152, -11.667], [-5.316, 8.002, -11.53], [-1.97, 6.8, -9.676], [-3.835, 5.307, -9.682], [0.017, 5.476, -9.682], [-0.006, 0.094, -9.581], [-5.699, 6.762, -9.572], [-1.938, 1.42, -9.534], [0.012, 4.096, -7.743], [-1.938, 8.132, -7.707], [-3.826, 9.534, -7.707], [1.947, 2.737, -7.696], [-3.857, 4.046, -7.682], [-1.914, 2.76, -7.648], [-1.924, 6.79, -5.774], [-5.769, 6.812, -5.77], [-1.912, 1.36, -5.761], [-3.857, 5.44, -5.777], [0.009, 0.001, -5.771], [0.011, 5.438, -5.789], [-3.846, 4.08, -3.846], [-3.846, 9.519, -3.846], [0.0, 4.08, -3.846], [-1.923, 8.159, -3.846], [1.923, 2.72, -3.846], [-1.923, 2.72, -3.846], [-1.923, 6.8, -1.923], [-5.77, 6.8, -1.923], [-1.923, 1.36, -1.923], [-3.846, 5.44, -1.923], [0.0, 0.0, -1.923], [0.0, 5.44, -1.923], [-3.846, 4.08, 0.0], [-3.846, 9.519, 0.0], [0.0, 4.08, 0.0], [-1.923, 8.159, 0.0], [1.923, 2.72, 0.0], [-1.923, 2.72, 0.0], [-1.923, 6.8, 1.923], [-5.77, 6.8, 1.923], [-1.923, 1.36, 1.923], [-3.846, 5.44, 1.923], [0.0, 0.0, 1.923], [0.0, 5.44, 1.923], [-3.846, 4.08, 3.846], [-3.846, 9.519, 3.846], [0.0, 4.08, 3.846], [-1.923, 8.159, 3.846], [1.923, 2.72, 3.846], [-1.923, 2.72, 3.846], [-1.935, 6.792, 5.752], [-5.765, 6.802, 5.8], [-1.926, 1.355, 5.76], [-3.856, 5.429, 5.787], [-0.007, 0.002, 5.787], [0.003, 5.433, 5.762], [-1.965, 8.182, 7.642], [0.014, 4.037, 7.655], [-1.927, 2.711, 7.676], [-3.855, 4.058, 7.714], [-3.875, 9.549, 7.739], [-5.752, 8.129, 7.769], [-0.013, 5.479, 9.483], [-1.969, 6.76, 9.481], [-1.984, 1.503, 9.694], [-0.057, 0.057, 9.698], [-3.769, 5.222, 9.772], [-5.706, 6.745, 9.75], [-1.353, 8.063, 11.303], [-2.764, 3.072, 11.365], [-0.491, 4.309, 11.436], [-0.138, 1.992, 11.612], [-4.0, 9.839, 11.783], [-4.977, 4.905, 11.838], [-5.32, 7.765, 11.878], [-0.665, 6.319, 12.76], [1.404, 4.297, 12.918], [-2.918, 8.102, 13.047], [1.734, 6.865, 13.118], [-3.054, 5.529, 13.264], [-1.317, 3.824, 13.74], [-0.126, 0.193, 13.774], [-3.974, 3.251, 13.995], [-5.135, 6.684, 13.95], [-1.995, 1.68, 15.458], [0.595, 2.656, 15.482], [-4.562, 8.949, 15.5], [-5.895, 4.373, 15.581], [-0.715, 6.246, 15.62], [-3.259, 5.373, 15.621], [1.228, 4.888, 17.114], [-3.923, 3.059, 17.168], [-5.214, 6.71, 17.112], [-1.344, 3.936, 17.086], [-2.641, 7.584, 17.238], [-0.083, 0.392, 17.081], [-3.272, 5.29, 18.776], [-4.567, 8.99, 18.692], [-1.998, 1.688, 18.724], [-0.678, 6.138, 18.754], [-5.86, 4.484, 18.714], [0.551, 2.662, 18.69], [-1.331, 3.871, 20.412], [-2.635, 7.561, 20.252], [-0.088, 0.462, 20.334], [-3.885, 3.014, 20.329], [-5.232, 6.818, 20.329], [1.263, 4.77, 20.464]]}, "structure_relaxed_in_r2scan": {"lattice_angstrom": [[3.846, 5.44, 0.0], [-7.693, 5.44, 0.0], [-1.793, 2.521, 39.389]], "species": ["Pb", "Pb", "Pb", "Pd", "Pd", "Si", "Pd", "Pd", "Pd", "Pd", "Si", "Si", "Pd", "Si", "Pd", "Si", "Si", "Pd", "Pd", "Pd", "Pd", "Pd", "Pd", "Si", "Si", "Si", "Si", "Si", "Si", "Si", "Si", "Si", "Si", "Si", "Si", "Si", "Si", "Si", "Si", "Si", "Si", "Si", "Si", "Si", "Si", "Si", "Si", "Si", "Si", "Si", "Si", "Si", "Si", "Si", "Si", "Si", "Si", "Si", "Si", "Si", "Si", "Si", "Si", "Si", "Si", "Si", "Si", "Si", "Si", "Si", "Si", "Si", "Si", "Si", "Si", "Si", "Si", "Si", "Si", "Si", "Si", "Si", "Si", "Si", "Si", "Si", "Si", "Si", "Si", "Si", "Si", "Si", "Si", "Si", "Si", "Si", "Pd", "Si", "Pd", "Si", "Pd", "Si", "Pd", "Pd", "Pd", "Si", "Si", "Pd", "Pd", "Pd", "Pd", "Pd", "Pb", "Pd", "Pb", "Pb", "Pd", "Pd", "Pd", "Pd", "Pd", "Pd", "Pd", "Pb", "Pb", "Pb", "Pd", "Pd", "Pd", "Pd", "Pd", "Pd", "Pd", "Pd", "Pd"], "cartesian_positions_angstrom": [[-0.193, 7.328, -17.732], [1.066, 3.692, -17.655], [-5.302, 5.52, -17.242], [-1.495, 2.945, -17.298], [-4.018, 9.945, -17.119], [-3.054, 7.765, -17.056], [-2.41, 5.434, -16.481], [1.699, 6.064, -15.921], [0.653, 0.878, -15.021], [-3.606, 2.954, -15.117], [-1.209, 2.521, -14.925], [-0.545, 5.956, -14.944], [-2.712, 7.521, -14.724], [-4.228, 9.596, -14.698], [0.835, 3.747, -14.917], [-3.957, 5.25, -14.557], [-5.243, 7.393, -13.925], [-5.864, 4.419, -13.206], [-1.756, 4.399, -13.382], [2.144, 5.697, -13.142], [-0.419, 6.944, -12.76], [0.104, 2.44, -12.65], [-3.711, 6.229, -12.344], [0.279, 4.694, -11.897], [-2.091, 2.275, -11.726], [-3.816, 3.905, -11.678], [-4.054, 9.918, -11.657], [-2.272, 8.059, -11.681], [-5.441, 8.007, -11.538], [-1.976, 6.824, -9.621], [-3.824, 5.326, -9.655], [-0.002, 5.473, -9.66], [-0.002, 0.081, -9.58], [-5.702, 6.758, -9.563], [-1.936, 1.414, -9.537], [0.006, 4.094, -7.73], [-1.937, 8.156, -7.676], [-3.832, 9.542, -7.696], [1.945, 2.74, -7.694], [-3.852, 4.058, -7.669], [-1.92, 2.754, -7.644], [-1.92, 6.79, -5.763], [-5.771, 6.819, -5.771], [-1.916, 1.359, -5.758], [-3.857, 5.448, -5.77], [0.007, 0.006, -5.767], [0.009, 5.435, -5.786], [-3.846, 4.08, -3.846], [-3.846, 9.519, -3.846], [0.0, 4.08, -3.846], [-1.923, 8.159, -3.846], [1.923, 2.72, -3.846], [-1.923, 2.72, -3.846], [-1.923, 6.8, -1.923], [-5.77, 6.8, -1.923], [-1.923, 1.36, -1.923], [-3.846, 5.44, -1.923], [0.0, 0.0, -1.923], [0.0, 5.44, -1.923], [-3.846, 4.08, 0.0], [-3.846, 9.519, 0.0], [0.0, 4.08, 0.0], [-1.923, 8.159, 0.0], [1.923, 2.72, 0.0], [-1.923, 2.72, 0.0], [-1.923, 6.8, 1.923], [-5.77, 6.8, 1.923], [-1.923, 1.36, 1.923], [-3.846, 5.44, 1.923], [0.0, 0.0, 1.923], [0.0, 5.44, 1.923], [-3.846, 4.08, 3.846], [-3.846, 9.519, 3.846], [0.0, 4.08, 3.846], [-1.923, 8.159, 3.846], [1.923, 2.72, 3.846], [-1.923, 2.72, 3.846], [-1.938, 6.794, 5.747], [-5.772, 6.805, 5.792], [-1.933, 1.357, 5.766], [-3.861, 5.435, 5.784], [-0.011, 0.007, 5.776], [-0.007, 5.436, 5.755], [-1.962, 8.182, 7.633], [-0.013, 4.044, 7.643], [-1.947, 2.712, 7.683], [-3.864, 4.074, 7.712], [-3.875, 9.541, 7.712], [-5.778, 8.152, 7.739], [-0.036, 5.46, 9.5], [-1.98, 6.771, 9.494], [-1.994, 1.451, 9.664], [-0.073, 0.041, 9.655], [-3.847, 5.322, 9.719], [-5.748, 6.769, 9.682], [-1.323, 8.056, 11.327], [-2.747, 2.994, 11.389], [-0.44, 4.271, 11.472], [-0.144, 1.93, 11.552], [-4.022, 9.794, 11.739], [-4.884, 4.892, 11.832], [-5.359, 7.794, 11.831], [-0.655, 6.301, 12.785], [1.414, 4.313, 12.965], [-2.882, 8.127, 13.056], [1.768, 6.833, 13.086], [-3.034, 5.527, 13.279], [-1.318, 3.81, 13.731], [-0.077, 0.167, 13.733], [-3.963, 3.233, 14.026], [-5.095, 6.713, 13.891], [-1.956, 1.649, 15.426], [0.601, 2.68, 15.499], [-4.551, 8.958, 15.485], [-5.874, 4.372, 15.622], [-0.698, 6.251, 15.65], [-3.283, 5.403, 15.633], [1.244, 4.89, 17.101], [-3.9, 3.048, 17.184], [-5.216, 6.728, 17.12], [-1.349, 3.954, 17.058], [-2.63, 7.584, 17.233], [-0.069, 0.411, 17.062], [-3.275, 5.318, 18.798], [-4.567, 9.001, 18.675], [-1.977, 1.681, 18.706], [-0.657, 6.094, 18.772], [-5.863, 4.501, 18.706], [0.551, 2.682, 18.718], [-1.317, 3.858, 20.461], [-2.634, 7.593, 20.253], [-0.08, 0.469, 20.372], [-3.859, 3.032, 20.296], [-5.228, 6.853, 20.388], [1.295, 4.749, 20.526]]}}, {"contact_face": "(100)", "contact_strains_percent": [0.2, -5.5], "area_angstrom2": 62.8, "formula": "Pb12Pd48Si83", "electron_barrier_eV": 0.63, "hole_barrier_eV": 0.49, "interface_energy_J_per_m2": -0.46, "k_mesh": [6, 2, 1], "largest_force_eV_per_angstrom": 0.064, "relaxation_settled": true, "thickest_mixed_layer_angstrom": 2.6, "contact_atoms": 60, "contact_atoms_over_3.6_angstrom_from_the_semiconductors": 28, "structure_from_the_learned_potential": {"lattice_angstrom": [[0.0, 5.44, 0.0], [-11.539, 0.0, 0.0], [3.847, -1.588, 42.358]], "species": ["Pb", "Pb", "Pb", "Pb", "Pd", "Pd", "Pd", "Pd", "Pd", "Pd", "Pd", "Si", "Pd", "Si", "Pd", "Si", "Si", "Si", "Pd", "Si", "Pd", "Pd", "Pd", "Pd", "Si", "Si", "Si", "Si", "Si", "Si", "Si", "Si", "Si", "Si", "Si", "Si", "Si", "Si", "Si", "Si", "Si", "Si", "Si", "Si", "Si", "Si", "Si", "Si", "Si", "Si", "Si", "Si", "Si", "Si", "Si", "Si", "Si", "Si", "Si", "Si", "Si", "Si", "Si", "Si", "Si", "Si", "Si", "Si", "Si", "Si", "Si", "Si", "Si", "Si", "Si", "Si", "Si", "Si", "Si", "Si", "Si", "Si", "Si", "Si", "Si", "Si", "Si", "Si", "Si", "Si", "Si", "Si", "Si", "Si", "Si", "Si", "Pd", "Pd", "Pd", "Pd", "Si", "Pd", "Pd", "Pd", "Si", "Pd", "Si", "Si", "Si", "Pd", "Pd", "Pd", "Pd", "Pd", "Pd", "Pb", "Pb", "Pb", "Pb", "Pd", "Pd", "Pd", "Pd", "Pd", "Pd", "Pd", "Pd", "Pd", "Pb", "Pd", "Pb", "Pd", "Pb", "Pd", "Pb", "Pd", "Pd", "Pd", "Pd", "Pd", "Pd", "Pd", "Pd"], "cartesian_positions_angstrom": [[-3.056, 1.936, -18.058], [-5.646, 4.716, -18.015], [-8.688, 1.891, -17.993], [-0.102, 4.641, -17.999], [-11.57, 1.909, -17.905], [-8.516, 4.615, -17.837], [-1.711, 3.367, -16.069], [-4.735, 1.162, -15.927], [-10.117, 0.164, -15.754], [-1.585, 0.648, -15.773], [-7.763, 1.972, -15.364], [-3.49, 4.7, -15.317], [-5.724, 3.86, -15.328], [-8.149, 4.321, -15.428], [-10.528, 2.778, -15.157], [-0.29, 4.684, -14.287], [-1.025, 2.218, -14.046], [-5.822, 1.966, -13.853], [-3.422, 2.79, -13.779], [-9.27, 1.418, -13.557], [-7.21, 0.041, -13.486], [-4.38, 0.084, -13.327], [-9.69, 4.517, -13.188], [-1.715, 0.402, -12.756], [-5.762, 2.752, -11.596], [-1.871, 2.687, -11.617], [-0.051, 4.215, -11.628], [-3.8, 4.094, -11.543], [-9.568, 2.675, -11.552], [-7.675, 4.132, -11.548], [-5.76, 1.358, -9.665], [-1.907, 1.358, -9.64], [-3.828, 5.448, -9.612], [-7.69, 5.456, -9.614], [-11.53, 5.448, -9.613], [-9.619, 1.371, -9.597], [-5.759, 2.718, -7.725], [-1.921, 2.727, -7.706], [-9.61, 2.737, -7.685], [-3.84, 4.086, -7.691], [-7.68, 4.087, -7.694], [0.003, 4.084, -7.691], [-1.922, 1.364, -5.777], [-9.61, 1.36, -5.77], [-5.765, 1.368, -5.782], [0.001, 0.006, -5.768], [-7.686, 0.002, -5.767], [-3.846, 0.003, -5.767], [0.0, 4.08, -3.846], [-7.693, 4.08, -3.846], [-3.846, 4.08, -3.846], [-9.616, 2.72, -3.846], [-5.77, 2.72, -3.846], [-1.923, 2.72, -3.846], [-9.616, 1.36, -1.923], [-5.77, 1.36, -1.923], [-1.923, 1.36, -1.923], [-7.693, 0.0, -1.923], [-3.846, 0.0, -1.923], [0.0, 0.0, -1.923], [-7.693, 4.08, 0.0], [-3.846, 4.08, 0.0], [0.0, 4.08, 0.0], [-5.77, 2.72, 0.0], [-1.923, 2.72, 0.0], [-9.616, 2.72, 0.0], [-5.77, 1.36, 1.923], [-1.923, 1.36, 1.923], [-9.616, 1.36, 1.923], [-3.846, 0.0, 1.923], [0.0, 0.0, 1.923], [-7.693, 0.0, 1.923], [-3.846, 4.08, 3.846], [0.0, 4.08, 3.846], [-7.693, 4.08, 3.846], [-1.923, 2.72, 3.846], [-9.616, 2.72, 3.846], [-5.77, 2.72, 3.846], [-1.901, 1.36, 5.792], [-9.631, 1.389, 5.806], [-5.786, 1.33, 5.744], [0.014, 0.003, 5.775], [-7.726, -0.005, 5.77], [-3.838, 0.017, 5.74], [-3.822, 4.011, 7.583], [-7.726, 4.046, 7.67], [-5.792, 2.707, 7.639], [-1.874, 2.727, 7.724], [-11.553, 4.154, 7.752], [-9.661, 2.719, 7.789], [-4.046, 5.227, 9.521], [-5.779, 1.378, 9.578], [-7.755, 5.376, 9.602], [-0.054, 0.033, 9.751], [-9.634, 1.36, 9.754], [-1.61, 1.904, 9.943], [-0.261, 3.551, 11.195], [-5.794, 4.838, 11.222], [-3.623, 1.445, 11.136], [-2.944, 4.118, 11.298], [-8.18, 4.023, 11.536], [-6.61, 2.173, 11.652], [-0.644, 0.896, 12.084], [-9.46, 2.088, 12.037], [-4.703, 3.245, 12.76], [-9.741, 4.748, 13.185], [-2.826, 0.122, 13.176], [-7.744, 0.787, 13.305], [-11.351, 2.702, 13.473], [-2.536, 2.457, 13.548], [-5.058, 0.965, 13.637], [-6.808, 4.035, 13.665], [-0.939, 4.667, 14.247], [-10.67, 3.114, 15.768], [-7.593, 0.398, 15.68], [-10.582, 0.419, 15.924], [-7.654, 3.079, 16.058], [-2.129, 3.021, 16.178], [-4.713, 0.305, 16.193], [-3.419, 4.412, 18.18], [-0.524, 4.462, 18.021], [-0.492, 1.734, 18.031], [-9.145, 1.727, 17.973], [-9.166, 4.458, 18.003], [-6.289, 4.432, 18.106], [-6.268, 1.709, 18.096], [-3.41, 1.694, 18.19], [-1.932, 0.363, 20.205], [-1.925, 3.08, 20.204], [-10.566, 3.073, 20.136], [-10.6, 0.356, 20.135], [-7.749, 0.363, 20.18], [-7.739, 3.074, 20.194], [-4.875, 3.062, 20.248], [-4.849, 0.348, 20.277], [-3.368, 4.423, 22.323], [-0.495, 4.456, 22.263], [-0.491, 1.745, 22.284], [-9.193, 1.71, 22.312], [-9.196, 4.439, 22.302], [-6.304, 4.418, 22.324], [-6.282, 1.704, 22.35], [-3.352, 1.706, 22.353]]}, "structure_relaxed_in_r2scan": {"lattice_angstrom": [[0.0, 5.44, 0.0], [-11.539, 0.0, 0.0], [3.82, -1.607, 42.33]], "species": ["Pb", "Pb", "Pb", "Pb", "Pd", "Pd", "Pd", "Pd", "Pd", "Pd", "Pd", "Si", "Pd", "Si", "Pd", "Si", "Si", "Si", "Pd", "Si", "Pd", "Pd", "Pd", "Pd", "Si", "Si", "Si", "Si", "Si", "Si", "Si", "Si", "Si", "Si", "Si", "Si", "Si", "Si", "Si", "Si", "Si", "Si", "Si", "Si", "Si", "Si", "Si", "Si", "Si", "Si", "Si", "Si", "Si", "Si", "Si", "Si", "Si", "Si", "Si", "Si", "Si", "Si", "Si", "Si", "Si", "Si", "Si", "Si", "Si", "Si", "Si", "Si", "Si", "Si", "Si", "Si", "Si", "Si", "Si", "Si", "Si", "Si", "Si", "Si", "Si", "Si", "Si", "Si", "Si", "Si", "Si", "Si", "Si", "Si", "Si", "Si", "Pd", "Pd", "Pd", "Pd", "Si", "Pd", "Pd", "Pd", "Si", "Pd", "Si", "Si", "Si", "Pd", "Pd", "Pd", "Pd", "Pd", "Pd", "Pb", "Pb", "Pb", "Pb", "Pd", "Pd", "Pd", "Pd", "Pd", "Pd", "Pd", "Pd", "Pd", "Pb", "Pd", "Pb", "Pd", "Pb", "Pd", "Pb", "Pd", "Pd", "Pd", "Pd", "Pd", "Pd", "Pd", "Pd"], "cartesian_positions_angstrom": [[-2.999, 1.927, -18.082], [-5.618, 4.754, -18.03], [-8.659, 1.897, -18.026], [-0.07, 4.666, -17.994], [-11.546, 1.937, -17.911], [-8.454, 4.62, -17.78], [-1.706, 3.399, -16.081], [-4.673, 1.24, -15.907], [-10.12, 0.192, -15.713], [-1.571, 0.678, -15.745], [-7.75, 1.985, -15.381], [-3.487, 4.733, -15.352], [-5.755, 3.948, -15.268], [-8.193, 4.323, -15.337], [-10.52, 2.826, -15.216], [-0.318, 4.666, -14.257], [-1.025, 2.249, -14.04], [-5.814, 1.98, -13.9], [-3.412, 2.868, -13.773], [-9.315, 1.44, -13.586], [-7.246, 0.134, -13.404], [-4.34, 0.132, -13.323], [-9.708, 4.515, -13.161], [-1.685, 0.435, -12.717], [-5.764, 2.693, -11.589], [-1.875, 2.677, -11.582], [-0.063, 4.179, -11.594], [-3.808, 4.047, -11.547], [-9.603, 2.649, -11.549], [-7.692, 4.078, -11.559], [-5.775, 1.323, -9.666], [-1.912, 1.333, -9.63], [-3.838, 5.424, -9.628], [-7.699, 5.415, -9.632], [-11.541, 5.42, -9.6], [-9.625, 1.338, -9.598], [-5.767, 2.704, -7.734], [-1.927, 2.718, -7.709], [-9.609, 2.713, -7.687], [-3.851, 4.076, -7.698], [-7.687, 4.072, -7.697], [0.007, 4.063, -7.684], [-1.925, 1.36, -5.777], [-9.612, 1.35, -5.767], [-5.768, 1.363, -5.785], [-0.0, -0.002, -5.77], [-7.686, -0.005, -5.773], [-3.848, -0.002, -5.773], [0.0, 4.08, -3.846], [-7.693, 4.08, -3.846], [-3.846, 4.08, -3.846], [-9.616, 2.72, -3.846], [-5.77, 2.72, -3.846], [-1.923, 2.72, -3.846], [-9.616, 1.36, -1.923], [-5.77, 1.36, -1.923], [-1.923, 1.36, -1.923], [-7.693, 0.0, -1.923], [-3.846, 0.0, -1.923], [0.0, 0.0, -1.923], [-7.693, 4.08, 0.0], [-3.846, 4.08, 0.0], [0.0, 4.08, 0.0], [-5.77, 2.72, 0.0], [-1.923, 2.72, 0.0], [-9.616, 2.72, 0.0], [-5.77, 1.36, 1.923], [-1.923, 1.36, 1.923], [-9.616, 1.36, 1.923], [-3.846, 0.0, 1.923], [0.0, 0.0, 1.923], [-7.693, 0.0, 1.923], [-3.846, 4.08, 3.846], [0.0, 4.08, 3.846], [-7.693, 4.08, 3.846], [-1.923, 2.72, 3.846], [-9.616, 2.72, 3.846], [-5.77, 2.72, 3.846], [-1.892, 1.359, 5.794], [-9.634, 1.385, 5.812], [-5.782, 1.326, 5.75], [0.017, -0.011, 5.779], [-7.724, -0.004, 5.769], [-3.833, 0.014, 5.743], [-3.82, 4.011, 7.588], [-7.719, 4.031, 7.657], [-5.795, 2.697, 7.649], [-1.874, 2.713, 7.732], [-11.542, 4.157, 7.772], [-9.658, 2.705, 7.796], [-4.042, 5.235, 9.517], [-5.763, 1.391, 9.594], [-7.754, 5.33, 9.588], [-0.01, 0.066, 9.767], [-9.569, 1.365, 9.776], [-1.562, 1.963, 9.972], [-0.266, 3.587, 11.238], [-5.792, 4.862, 11.18], [-3.61, 1.495, 11.103], [-2.94, 4.166, 11.295], [-8.216, 4.014, 11.526], [-6.62, 2.183, 11.664], [-0.703, 0.911, 12.097], [-9.467, 2.091, 12.081], [-4.714, 3.258, 12.737], [-9.74, 4.734, 13.238], [-2.831, 0.14, 13.217], [-7.753, 0.771, 13.302], [-11.353, 2.675, 13.498], [-2.564, 2.488, 13.534], [-5.042, 0.949, 13.608], [-6.8, 4.068, 13.649], [-0.935, 4.639, 14.234], [-10.631, 3.144, 15.786], [-7.644, 0.381, 15.722], [-10.621, 0.452, 15.915], [-7.624, 3.072, 16.042], [-2.148, 3.021, 16.183], [-4.73, 0.309, 16.188], [-3.43, 4.408, 18.155], [-0.518, 4.484, 17.997], [-0.496, 1.764, 18.018], [-9.153, 1.749, 17.945], [-9.161, 4.48, 17.973], [-6.302, 4.45, 18.099], [-6.271, 1.719, 18.07], [-3.428, 1.692, 18.18], [-1.926, 0.361, 20.168], [-1.939, 3.078, 20.186], [-10.566, 3.094, 20.116], [-10.592, 0.375, 20.118], [-7.749, 0.377, 20.16], [-7.747, 3.081, 20.163], [-4.897, 3.065, 20.223], [-4.854, 0.349, 20.269], [-3.368, 4.422, 22.296], [-0.498, 4.445, 22.224], [-0.512, 1.721, 22.279], [-9.192, 1.725, 22.298], [-9.18, 4.45, 22.272], [-6.307, 4.413, 22.311], [-6.274, 1.714, 22.343], [-3.354, 1.71, 22.332]]}}, {"contact_face": "(100)", "contact_strains_percent": [5.6, -0.4], "area_angstrom2": 104.6, "formula": "Pb18Pd69Si120", "electron_barrier_eV": 0.51, "hole_barrier_eV": 0.61, "interface_energy_J_per_m2": -0.29, "depth_of_the_deepest_atom_whose_bonding_differs_from_the_bulks_angstrom": 3.9, "k_mesh": [4, 2, 1], "largest_force_eV_per_angstrom": 0.078, "relaxation_settled": true, "thickest_mixed_layer_angstrom": 2.6, "contact_atoms": 87, "contact_atoms_over_3.6_angstrom_from_the_semiconductors": 39, "structure_from_the_learned_potential": {"lattice_angstrom": [[-7.693, 5.44, 0.0], [-3.846, -10.879, 0.0], [2.537, 0.942, 36.199]], "species": ["Pb", "Pb", "Pb", "Pd", "Pd", "Pd", "Pd", "Pb", "Pd", "Pd", "Pb", "Pb", "Pd", "Pd", "Pd", "Si", "Pd", "Si", "Si", "Si", "Si", "Pd", "Pd", "Pd", "Pd", "Si", "Pd", "Pd", "Pd", "Pd", "Si", "Pd", "Si", "Si", "Si", "Si", "Si", "Si", "Si", "Si", "Pd", "Si", "Si", "Si", "Si", "Si", "Si", "Si", "Si", "Si", "Si", "Si", "Si", "Si", "Si", "Si", "Si", "Si", "Si", "Si", "Si", "Si", "Si", "Si", "Si", "Si", "Si", "Si", "Si", "Si", "Si", "Si", "Si", "Si", "Si", "Si", "Si", "Si", "Si", "Si", "Si", "Si", "Si", "Si", "Si", "Si", "Si", "Si", "Si", "Si", "Si", "Si", "Si", "Si", "Si", "Si", "Si", "Si", "Si", "Si", "Si", "Si", "Si", "Si", "Si", "Si", "Si", "Si", "Si", "Si", "Si", "Si", "Si", "Si", "Si", "Si", "Si", "Si", "Si", "Si", "Si", "Si", "Si", "Si", "Si", "Si", "Si", "Si", "Si", "Si", "Si", "Si", "Si", "Si", "Si", "Si", "Si", "Si", "Si", "Si", "Pd", "Pd", "Pd", "Pd", "Pd", "Pd", "Pd", "Pd", "Si", "Si", "Pd", "Si", "Si", "Pd", "Si", "Pd", "Si", "Pd", "Pd", "Pd", "Pb", "Pd", "Pd", "Pd", "Pb", "Pd", "Pb", "Pb", "Pb", "Pd", "Pb", "Pd", "Pd", "Pd", "Pd", "Pd", "Pd", "Pd", "Pd", "Pd", "Pd", "Pd", "Pd", "Pb", "Pb", "Pb", "Pb", "Pb", "Pb", "Pd", "Pd", "Pd", "Pd", "Pd", "Pd", "Pd", "Pd", "Pd", "Pd", "Pd", "Pd", "Pd", "Pd", "Pd", "Pd", "Pd", "Pd"], "cartesian_positions_angstrom": [[-3.672, 1.341, -14.266], [-1.592, -2.39, -14.235], [-3.507, -7.798, -14.252], [-6.338, -6.848, -14.265], [-8.336, -3.234, -14.22], [-6.456, 2.196, -14.16], [-2.518, -5.144, -14.149], [-9.287, -6.044, -14.166], [-4.572, -10.487, -14.108], [-4.509, -1.458, -14.03], [-5.356, -4.185, -14.142], [-7.346, -0.519, -14.106], [-10.294, -4.148, -12.145], [-7.429, -5.144, -12.191], [-5.725, 0.431, -11.956], [-0.34, -0.729, -12.075], [-4.37, -6.017, -11.939], [-6.481, -7.336, -11.969], [-1.767, -5.305, -11.883], [-8.244, -2.78, -11.915], [-3.89, -1.05, -11.751], [-2.492, 1.059, -11.847], [-3.197, -3.322, -12.037], [-8.004, 2.236, -11.592], [-5.89, -2.711, -11.627], [-4.378, -8.339, -11.132], [-5.948, 4.149, -11.073], [-9.941, -1.86, -10.548], [-7.89, 0.019, -9.901], [-1.9, -1.276, -10.371], [-6.079, 1.881, -10.032], [-7.579, -7.952, -9.954], [-5.822, -4.053, -9.676], [-7.701, -5.498, -9.69], [-5.9, -1.2, -9.85], [-1.981, -3.728, -9.732], [-3.796, -5.259, -9.683], [-9.631, -4.18, -9.637], [-5.576, -9.588, -9.494], [-7.549, 5.206, -9.408], [-4.085, 0.213, -9.578], [-7.698, -1.27, -7.849], [-5.731, 2.613, -7.737], [-3.814, -6.715, -7.76], [-5.796, -2.729, -7.66], [-7.7, -6.803, -7.659], [-9.603, -2.67, -7.772], [-1.943, -2.654, -7.65], [-3.888, -1.295, -7.752], [-5.724, -8.11, -7.66], [-7.627, 3.977, -7.485], [-5.774, -4.1, -5.751], [-5.758, 1.322, -5.772], [-1.928, -4.088, -5.77], [-5.764, -9.517, -5.763], [-9.606, -4.03, -5.8], [-3.842, -0.007, -5.778], [-7.711, -5.416, -5.754], [0.027, 0.04, -5.715], [-3.841, -5.437, -5.772], [-7.693, -0.013, -5.82], [-3.846, -1.36, -3.846], [-7.693, -6.8, -3.846], [-7.693, 4.08, -3.846], [-3.846, -6.8, -3.846], [-7.693, -1.36, -3.846], [-5.77, -8.159, -3.846], [-5.77, -2.72, -3.846], [-9.616, -2.72, -3.846], [-1.923, -2.72, -3.846], [-5.77, 2.72, -3.846], [-5.77, -9.519, -1.923], [-5.77, -4.08, -1.923], [-9.616, -4.08, -1.923], [-1.923, -4.08, -1.923], [-5.77, 1.36, -1.923], [-3.846, -5.44, -1.923], [-3.846, 0.0, -1.923], [-7.693, 0.0, -1.923], [0.0, 0.0, -1.923], [-7.693, -5.44, -1.923], [-3.846, -6.8, 0.0], [-3.846, -1.36, 0.0], [-7.693, -1.36, 0.0], [-7.693, 4.08, 0.0], [-7.693, -6.8, 0.0], [-1.923, -2.72, 0.0], [-5.77, -8.159, 0.0], [-5.77, 2.72, 0.0], [-9.616, -2.72, 0.0], [-5.77, -2.72, 0.0], [-1.923, -4.08, 1.923], [-5.77, -9.519, 1.923], [-5.77, 1.36, 1.923], [-9.616, -4.08, 1.923], [-5.77, -4.08, 1.923], [0.0, 0.0, 1.923], [-3.846, -5.44, 1.923], [-7.693, -5.44, 1.923], [-7.693, 0.0, 1.923], [-3.846, 0.0, 1.923], [-7.693, 4.08, 3.846], [-3.846, -6.8, 3.846], [-7.693, -6.8, 3.846], [-7.693, -1.36, 3.846], [-3.846, -1.36, 3.846], [-9.616, -2.72, 3.846], [-1.923, -2.72, 3.846], [-5.77, -2.72, 3.846], [-5.77, 2.72, 3.846], [-5.77, -8.159, 3.846], [-9.62, -4.077, 5.797], [-1.915, -4.062, 5.782], [-5.746, -4.097, 5.766], [-5.787, 1.36, 5.787], [-5.795, -9.531, 5.748], [-7.708, -0.003, 5.774], [-0.003, 0.008, 5.786], [-3.872, -0.005, 5.785], [-7.697, -5.406, 5.714], [-3.812, -5.442, 5.746], [-3.782, -6.912, 7.597], [-5.839, -8.063, 7.597], [-7.716, -1.435, 7.673], [-1.931, -2.671, 7.694], [-7.769, -6.705, 7.645], [-5.742, -2.737, 7.68], [-3.865, -1.34, 7.735], [-7.694, 4.117, 7.745], [-5.791, 2.724, 7.74], [-9.575, -2.917, 7.872], [-8.344, -5.011, 9.244], [-3.764, -5.589, 9.523], [-2.181, 1.452, 9.479], [-7.748, -0.054, 9.593], [-1.892, -3.972, 9.65], [-5.789, -4.072, 9.639], [-0.316, 0.022, 9.69], [-4.024, -0.055, 9.714], [-5.861, 1.407, 9.745], [-6.276, -6.407, 9.941], [-9.829, -6.751, 10.107], [-3.521, -8.313, 9.995], [-8.152, -2.68, 10.062], [-1.196, -2.06, 11.098], [-3.789, -4.034, 11.403], [-9.807, -0.851, 11.486], [-8.081, -4.977, 11.641], [-8.041, -7.441, 11.66], [-2.266, 0.006, 11.69], [-5.913, -8.501, 11.67], [-6.187, -2.95, 11.689], [-4.505, -6.511, 11.744], [-6.968, -0.639, 11.805], [-9.751, -3.284, 11.882], [-4.194, -1.29, 11.778], [-8.562, 1.215, 12.012], [-6.198, 2.121, 12.012], [-11.368, -5.046, 12.016], [-3.901, -5.859, 13.909], [-4.896, 0.428, 13.955], [-7.788, -7.781, 13.982], [-5.81, -2.319, 13.958], [-1.974, -0.489, 14.004], [-2.94, -3.157, 14.047], [-9.621, -4.13, 14.092], [-6.789, 4.044, 14.076], [-6.725, -5.054, 14.074], [-8.675, -1.412, 14.134], [-7.768, 1.313, 14.214], [-4.78, -8.649, 14.199], [-8.676, -5.964, 16.06], [-2.934, 1.316, 16.039], [-1.024, -2.282, 16.088], [-6.711, -0.526, 16.076], [-4.848, -4.108, 16.022], [-2.922, -7.727, 16.074], [-3.878, -10.494, 16.098], [-5.772, 2.216, 16.075], [-3.894, -1.368, 16.019], [-2.002, -5.019, 16.073], [-7.695, -3.24, 16.061], [-5.829, -6.831, 16.055], [-6.756, 4.025, 18.056], [-4.827, 0.396, 18.043], [-2.947, -3.196, 18.03], [-8.673, -1.401, 18.035], [-6.766, -5.026, 18.038], [-4.858, -8.663, 18.042], [-9.653, -4.131, 18.034], [-7.713, -7.758, 18.056], [-1.973, -0.486, 18.061], [-7.718, 1.321, 18.022], [-5.783, -2.317, 18.04], [-3.907, -5.933, 18.027], [-8.7, -5.925, 20.032], [-2.94, 1.291, 20.046], [-1.002, -2.3, 20.037], [-6.744, -0.499, 20.008], [-4.844, -4.11, 20.011], [-2.914, -7.757, 20.0], [-3.906, -10.457, 20.058], [-5.802, 2.199, 20.007], [-3.864, -1.418, 20.058], [-1.943, -5.005, 19.958], [-7.723, -3.249, 20.005], [-5.814, -6.822, 20.0]]}, "structure_relaxed_in_r2scan": {"lattice_angstrom": [[-7.693, 5.44, 0.0], [-3.846, -10.879, 0.0], [2.702, 1.019, 36.229]], "species": ["Pb", "Pb", "Pb", "Pd", "Pd", "Pd", "Pd", "Pb", "Pd", "Pd", "Pb", "Pb", "Pd", "Pd", "Pd", "Si", "Pd", "Si", "Si", "Si", "Si", "Pd", "Pd", "Pd", "Pd", "Si", "Pd", "Pd", "Pd", "Pd", "Si", "Pd", "Si", "Si", "Si", "Si", "Si", "Si", "Si", "Si", "Pd", "Si", "Si", "Si", "Si", "Si", "Si", "Si", "Si", "Si", "Si", "Si", "Si", "Si", "Si", "Si", "Si", "Si", "Si", "Si", "Si", "Si", "Si", "Si", "Si", "Si", "Si", "Si", "Si", "Si", "Si", "Si", "Si", "Si", "Si", "Si", "Si", "Si", "Si", "Si", "Si", "Si", "Si", "Si", "Si", "Si", "Si", "Si", "Si", "Si", "Si", "Si", "Si", "Si", "Si", "Si", "Si", "Si", "Si", "Si", "Si", "Si", "Si", "Si", "Si", "Si", "Si", "Si", "Si", "Si", "Si", "Si", "Si", "Si", "Si", "Si", "Si", "Si", "Si", "Si", "Si", "Si", "Si", "Si", "Si", "Si", "Si", "Si", "Si", "Si", "Si", "Si", "Si", "Si", "Si", "Si", "Si", "Si", "Si", "Si", "Pd", "Pd", "Pd", "Pd", "Pd", "Pd", "Pd", "Pd", "Si", "Si", "Pd", "Si", "Si", "Pd", "Si", "Pd", "Si", "Pd", "Pd", "Pd", "Pb", "Pd", "Pd", "Pd", "Pb", "Pd", "Pb", "Pb", "Pb", "Pd", "Pb", "Pd", "Pd", "Pd", "Pd", "Pd", "Pd", "Pd", "Pd", "Pd", "Pd", "Pd", "Pd", "Pb", "Pb", "Pb", "Pb", "Pb", "Pb", "Pd", "Pd", "Pd", "Pd", "Pd", "Pd", "Pd", "Pd", "Pd", "Pd", "Pd", "Pd", "Pd", "Pd", "Pd", "Pd", "Pd", "Pd"], "cartesian_positions_angstrom": [[-3.751, 1.288, -14.298], [-1.665, -2.484, -14.312], [-3.633, -7.849, -14.306], [-6.537, -6.896, -14.514], [-8.388, -3.356, -14.198], [-6.53, 2.09, -14.212], [-2.62, -5.222, -14.176], [-9.363, -6.141, -14.176], [-4.621, -10.596, -14.191], [-4.623, -1.523, -14.052], [-5.444, -4.274, -14.179], [-7.434, -0.602, -14.149], [-10.451, -4.112, -12.164], [-7.488, -5.294, -12.117], [-5.783, 0.344, -11.95], [-0.455, -0.799, -12.144], [-4.269, -5.866, -11.787], [-6.289, -7.37, -12.3], [-1.773, -5.348, -11.914], [-8.264, -2.908, -11.914], [-3.842, -1.023, -11.86], [-2.324, 0.981, -11.911], [-3.145, -3.316, -12.031], [-7.985, 2.213, -11.58], [-5.877, -2.745, -11.624], [-4.406, -8.161, -11.076], [-6.135, 4.266, -11.008], [-9.868, -1.906, -10.5], [-7.847, -0.026, -9.929], [-1.938, -1.36, -10.362], [-6.013, 1.954, -10.113], [-7.557, -7.819, -10.382], [-5.782, -4.043, -9.617], [-7.671, -5.471, -9.631], [-5.82, -1.181, -9.879], [-1.921, -3.762, -9.708], [-3.743, -5.228, -9.543], [-9.617, -4.214, -9.675], [-5.575, -9.474, -9.506], [-7.648, 5.304, -9.344], [-4.022, 0.326, -9.656], [-7.675, -1.281, -7.846], [-5.756, 2.611, -7.766], [-3.801, -6.737, -7.7], [-5.768, -2.704, -7.627], [-7.705, -6.829, -7.689], [-9.587, -2.679, -7.778], [-1.949, -2.634, -7.646], [-3.884, -1.243, -7.783], [-5.737, -8.107, -7.615], [-7.638, 3.991, -7.475], [-5.771, -4.105, -5.744], [-5.769, 1.339, -5.783], [-1.929, -4.079, -5.773], [-5.762, -9.525, -5.748], [-9.591, -4.037, -5.805], [-3.853, 0.005, -5.776], [-7.708, -5.446, -5.776], [0.037, 0.046, -5.703], [-3.836, -5.432, -5.749], [-7.693, -0.014, -5.822], [-3.846, -1.36, -3.846], [-7.693, -6.8, -3.846], [-7.693, 4.08, -3.846], [-3.846, -6.8, -3.846], [-7.693, -1.36, -3.846], [-5.77, -8.159, -3.846], [-5.77, -2.72, -3.846], [-9.616, -2.72, -3.846], [-1.923, -2.72, -3.846], [-5.77, 2.72, -3.846], [-5.77, -9.519, -1.923], [-5.77, -4.08, -1.923], [-9.616, -4.08, -1.923], [-1.923, -4.08, -1.923], [-5.77, 1.36, -1.923], [-3.846, -5.44, -1.923], [-3.846, 0.0, -1.923], [-7.693, 0.0, -1.923], [0.0, 0.0, -1.923], [-7.693, -5.44, -1.923], [-3.846, -6.8, 0.0], [-3.846, -1.36, 0.0], [-7.693, -1.36, 0.0], [-7.693, 4.08, 0.0], [-7.693, -6.8, 0.0], [-1.923, -2.72, 0.0], [-5.77, -8.159, 0.0], [-5.77, 2.72, 0.0], [-9.616, -2.72, 0.0], [-5.77, -2.72, 0.0], [-1.923, -4.08, 1.923], [-5.77, -9.519, 1.923], [-5.77, 1.36, 1.923], [-9.616, -4.08, 1.923], [-5.77, -4.08, 1.923], [0.0, 0.0, 1.923], [-3.846, -5.44, 1.923], [-7.693, -5.44, 1.923], [-7.693, 0.0, 1.923], [-3.846, 0.0, 1.923], [-7.693, 4.08, 3.846], [-3.846, -6.8, 3.846], [-7.693, -6.8, 3.846], [-7.693, -1.36, 3.846], [-3.846, -1.36, 3.846], [-9.616, -2.72, 3.846], [-1.923, -2.72, 3.846], [-5.77, -2.72, 3.846], [-5.77, 2.72, 3.846], [-5.77, -8.159, 3.846], [-9.628, -4.065, 5.794], [-1.944, -4.063, 5.774], [-5.765, -4.101, 5.766], [-5.802, 1.364, 5.787], [-5.82, -9.501, 5.766], [-7.728, 0.003, 5.776], [-0.021, 0.039, 5.752], [-3.886, 0.006, 5.783], [-7.715, -5.408, 5.707], [-3.84, -5.453, 5.767], [-3.812, -6.877, 7.667], [-5.869, -8.056, 7.649], [-7.737, -1.415, 7.678], [-1.964, -2.636, 7.651], [-7.811, -6.692, 7.647], [-5.776, -2.731, 7.677], [-3.903, -1.328, 7.734], [-7.713, 4.133, 7.665], [-5.829, 2.734, 7.723], [-9.607, -2.893, 7.854], [-8.263, -5.014, 9.286], [-3.793, -5.544, 9.602], [-2.147, 1.322, 9.448], [-7.744, -0.011, 9.596], [-1.858, -3.94, 9.576], [-5.793, -4.012, 9.68], [-0.25, -0.032, 9.641], [-4.063, -0.062, 9.722], [-5.862, 1.443, 9.735], [-6.238, -6.34, 10.032], [-9.681, -6.742, 10.225], [-3.438, -8.468, 9.932], [-8.171, -2.668, 10.0], [-1.063, -2.059, 11.063], [-3.393, -3.98, 11.461], [-9.799, -0.962, 11.516], [-7.966, -4.911, 11.706], [-7.924, -7.416, 11.733], [-2.256, -0.065, 11.655], [-5.806, -8.536, 11.614], [-6.229, -2.884, 11.68], [-4.45, -6.506, 11.812], [-6.989, -0.595, 11.82], [-9.75, -3.332, 11.889], [-4.232, -1.313, 11.817], [-8.575, 1.215, 12.009], [-6.13, 2.114, 12.035], [-11.348, -5.104, 11.992], [-3.844, -5.888, 14.004], [-4.842, 0.419, 14.004], [-7.737, -7.802, 14.041], [-5.828, -2.316, 13.966], [-1.976, -0.502, 13.995], [-2.941, -3.164, 14.137], [-9.586, -4.157, 14.096], [-6.754, 4.038, 14.106], [-6.666, -5.1, 14.138], [-8.694, -1.413, 14.184], [-7.734, 1.301, 14.191], [-4.779, -8.672, 14.221], [-8.643, -5.993, 16.081], [-2.901, 1.293, 16.075], [-0.981, -2.3, 16.085], [-6.705, -0.523, 16.067], [-4.812, -4.12, 16.061], [-2.876, -7.757, 16.102], [-3.834, -10.508, 16.11], [-5.759, 2.196, 16.08], [-3.878, -1.368, 16.046], [-1.933, -5.012, 16.111], [-7.67, -3.255, 16.037], [-5.779, -6.868, 16.11], [-6.725, 4.015, 18.066], [-4.784, 0.379, 18.054], [-2.896, -3.187, 18.042], [-8.61, -1.424, 18.043], [-6.753, -5.027, 18.018], [-4.81, -8.684, 18.059], [-9.594, -4.158, 18.045], [-7.717, -7.795, 18.052], [-1.912, -0.506, 18.069], [-7.649, 1.308, 18.039], [-5.782, -2.299, 18.016], [-3.849, -5.936, 18.039], [-8.635, -5.948, 20.026], [-2.878, 1.274, 20.039], [-0.952, -2.302, 20.038], [-6.664, -0.543, 20.042], [-4.852, -4.072, 19.927], [-2.841, -7.783, 19.971], [-3.862, -10.465, 20.074], [-5.754, 2.164, 20.006], [-3.811, -1.427, 20.057], [-1.862, -5.012, 19.923], [-7.664, -3.268, 20.036], [-5.826, -6.842, 19.925]]}}], "notes_on_the_results": {"notes": ["in all of its cells the two crystals have mixed, so the interface isn't abrupt: the barrier there is that of the mixed layer found, and not of the contact's own crystal and face, and the interface energy includes the heat of that reaction, as far as this thin cell and short search let it go", "the search could add or remove atoms at the chemical potentials given, as if from a reservoir, and the interface energy includes what that gained; had the two crystals been their only source, with pure elements left over, the same cells would give −0.33 J/m², or less if those elements reacted in turn"]}, "run_times": ["structure search with the learned potential PET-MAD, 4 runs (91 to 207 atoms): 533 to 1,156 s each on 16 vCPUs (AMD EPYC, Intel Xeon).", "r²SCAN relaxation in our DFT code, 4 runs (91 to 207 atoms): 78 to 738 s each on 16 vCPUs (AMD EPYC, Intel Xeon).", "r²SCAN single point in our DFT code (91 atoms): 262 s on 16 vCPUs (Intel Xeon).", "r²SCAN single point in our DFT code, 3 runs (135 to 207 atoms): 230 to 248 s each on 16 vCPUs (AMD EPYC)."]}